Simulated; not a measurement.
{"formula": "KLuGe2O6", "space_group": "C2/c", "property": "refractive index and optical absorption", "method": {"name": "r²SCAN by independent particles, moved to HSE06's gap, without excitons, local fields, phonons or spin–orbit coupling", "program": "dft", "known_error": "In our tests on 54 crystals with direct gaps over 1.2 eV, it missed the refractive index measured below the gap by 3% on average, while Abbe numbers were about a quarter too high, and absorption near the edge was often only half the measured."}, "notes": ["r²SCAN puts lutetium's filled 4f level too high, so it may form the valence top here or mix into it, where a real crystal's doesn't.", "The remaining notes are on the crystal's structure and ground state.", "The gap in r²SCAN is typically 20 to 30% too narrow, by our tests."], "values": {"refractive_index_at_long_wavelengths": 1.73, "electronic_permittivity": 3.01, "refractive_index_at_589_nm": 1.75, "refractive_index_at_589_nm_by_polarisation": {"at 14° from c": 1.73, "along b": 1.76, "at 28° from a": 1.77}, "birefringence_at_long_wavelengths": 0.035, "birefringence_at_589_nm": 0.036, "abbe_number": 53, "onset_of_direct_absorption_at_1_per_μm_eV": 5.64, "onset_above_band_gap_eV": 0.27, "onset_of_direct_absorption_at_10_per_μm_eV": 6.55, "direct_absorption_at_589_nm_per_μm": 0, "efficiency_of_an_ideal_solar_cell_0.5_μm_thick_by_direct_absorption_percent": 0.0}, "structure": {"cell": {"a": 10.465, "b": 9.728, "c": 5.668, "beta": 104.29}, "sites": [["K", "4e", 0, 0.1836, 0.25], ["Lu", "4e", 0, 0.6063, 0.25], ["Ge", "8f", 0.2163, 0.0876, 0.7858], ["O", "8f", 0.1121, 0.429, 0.1327], ["O", "8f", 0.1518, 0.0151, 0.021], ["O", "8f", 0.1481, 0.2478, 0.7179]], "relaxed_in": "r²SCAN", "starting_structure": "a calculated one from the Open Quantum Materials Database"}, "ground_state": {"method": "r²SCAN", "program": "dft", "energy_above_hull_meV_per_atom": 0, "magnetic_order": "none"}, "notes_on_the_results": {"notes": ["Every transition is moved up by 1.29 eV, which makes the least direct gap 5.37 eV, as in HSE06. That is also its band gap.", "The transition across r²SCAN's least direct gap, at Γ, is weak: its Kane energy 2|p|²/m is 0.66 eV, as a mean over polarisations. The first transition at that point whose mean Kane energy is 1 eV or more lies 0.28 eV higher.", "Some polarisation reaches 1 per μm at 5.41 eV, and at 5.77 eV all of them do, a spread of 0.35 eV. The first polarisation lies at 22° from c and the last along b, 90° apart.", "Up to 12 eV, the mean ε₂, smoothed by 0.1 eV, has a peak of 3.6 at 9.6 eV.", "The onsets share the error of HSE06's gap. In our tests on crystals other than halides to which it gave 4 to 6 eV, HSE06 missed 14 measured band gaps by 0.4 eV on average, nearly always too narrow, and 28 edges of absorption by as much, either way."]}, "run_times": {"this_property": ["HSE06 single point with band energies (20 atoms, 24 k-points, bands at 3 k-points): 36 s on 16 vCPUs (Intel Xeon).", "r²SCAN single point with independent-particle optics (20 atoms, 60 k-points, 30-point k-mesh for the optics, 169 bands, k·p interpolation between the k-points): 2.5 min on 4 vCPUs (Intel Xeon).", "r²SCAN single point with independent-particle optics (20 atoms, 60 k-points, 1 k-point for the optics, 45 empty bands): 58 s on 4 vCPUs (Intel Xeon).", "Together these used 23 vCPU-minutes."]}}